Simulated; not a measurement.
{"formula": "KCe2InBr8", "space_group": "P2/m", "property": "effective masses", "method": {"name": "r²SCAN+U without spin–orbit coupling or phonons, as the bare bands' conductivity masses, averaged over each edge's carriers at 300 K", "program": "The DFT code and BoltzTraP2 26.3.1", "known_error": "We have no test on magnets or on bands as narrow as its electrons', whose masses depend strongly on the functional and the U, and whose real carriers often hop as small polarons."}, "notes": ["A carrier's mass is the harmonic mean over directions.", "The distance to the next band is the least at one k-point, among the states within 0.1 eV of the edge.", "Spin–orbit coupling on its heavy atoms can change the masses markedly.", "The moments are held in their order, which a real crystal may have lost at 300 K. Another order, even of nearly the same energy, can halve or double a heavy mass.", "Values are capped at 50 mₑ. A heavier mass is only rough, and the interpolation's noise can make it far too light.", "These masses can depend strongly on the U, and with the same U two codes differed by a quarter in one of our tests. Real carriers in such a crystal may hop as small polarons, which are left out.", "Coordinates of k are in the reciprocal axes of the conventional cell.", "The remaining notes are on the crystal's structure and ground state.", "In our tests on UO₂, CeO₂ and CeF₃, the gap in r²SCAN+U was about 1 to 3 eV too narrow (against the measured gaps in Chen and Kaltsoyannis, J. Phys. Chem. C 126, 11426, 2022; Lukens et al., Chemical Science, 2023; and Itoh et al., Journal of Luminescence, 2009).", "r²SCAN+U can choose the wrong magnetic order, or give one to a crystal that really has none."], "caution": "Some of these results are doubtful; see the notes after them.", "values": {"electron_mass_mₑ": 40, "electron_masses_by_direction_mₑ": {"along b": 14, "at 9° from [101]": "over 50", "at 12° from [10−1]": "over 50"}, "electron_density_of_states_mass_mₑ": 20, "effective_density_of_conduction_states_at_300_K_per_cm3": 2.2e+21, "conduction_bottom_at": "zone-boundary point k = (0, 0.5, 0.5)", "distance_to_the_next_conduction_band_of_its_spin_eV": 0.01, "hole_mass_mₑ": 2.1, "hole_masses_by_direction_mₑ": {"at 6° from the normal to the ab plane": 1.3, "at 6° from a": 2.2, "along b": 4.7}, "hole_density_of_states_mass_mₑ": 1.9, "effective_density_of_valence_states_at_300_K_per_cm3": 6.6e+19, "valence_top_at": "zone-boundary point k = (0.5, 0.5, 0)", "distance_to_the_next_valence_band_of_its_spin_eV": 0.07}, "structure": {"cell": {"a": 7.106, "b": 9.066, "c": 7.423, "beta": 92.43}, "sites": [["K", "1a", 0, 0, 0], ["Ce", "2l", 0.5, 0.2504, 0.5], ["In", "1b", 0, 0.5, 0], ["Br", "2m", 0.2722, 0, 0.635], ["Br", "2n", 0.271, 0.5, 0.6332], ["Br", "4o", 0.2737, 0.2505, 0.1724]], "relaxed_in": "r²SCAN+U (U = 1 eV on Ce)", "starting_structure": "a calculated one from the Alexandria database"}, "ground_state": {"method": "r²SCAN+U", "program": "dft", "energy_above_hull_meV_per_atom": 64, "magnetic_order": "antiferromagnetic", "kind_of_order_is_decided_in_this_method": false}, "notes_on_the_results": {"notes": ["The conduction band comes within 0.02 eV of its bottom at the zone-boundary point k = (0.5, 0.5, 0) too.", "Electrons, whose edge lies at the zone-boundary point k = (0, 0.5, 0.5): 13.5 mₑ along b, 830 at 9° from [101] and 1400 at 12° from [10−1], with a harmonic mean of 39.5. Their band comes within 0.02 eV of that edge at the zone-boundary point k = (0.5, 0.5, 0), where the gap counts as direct. Their density-of-states mass, with all bands and valleys, is 19.6 mₑ. At the edge's own wavevector, the next band of its spin lies 0.08 eV higher. Among the states within 0.1 eV of the edge, that vertical distance falls to about 0.01 eV.", "The gap of these bands, 1.91 eV, is well under HSE06's, 3.22, so their edges may be other states than the real ones, or have other shapes.", "The conduction band may be cerium's 4f, which r²SCAN misplaces.", "The remaining notes are on the crystal's structure and ground state.", "The magnetic order is undecided, since the lowest states are too close to rank with confidence.", "The gap depends on the order: in r²SCAN+U and on the same k-points, another state, with a net moment of 2.0 μB per formula unit, has a gap that is 0.05 eV narrower."]}, "run_times": {"this_property": ["r²SCAN+U single point with band energies, 5 runs (12 atoms, 90 k-points, spin-polarised): from 84 s (bands at 259 k-points) to 4.4 min (bands at 320 k-points) on 16 vCPUs, summing to 16 min.", "BoltzTraP2, band interpolation and Boltzmann transport (12 atoms, 10 bands, 429 irreducible k-points): 3 s on 4 vCPUs (AMD EPYC).", "Together these used 4.3 vCPU-hours."]}}